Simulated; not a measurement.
{"formula": "Ho5Si3C", "space_group": "P6_3/mcm", "property": "plasma frequency and Fermi velocity", "method": {"name": "r²SCAN", "program": "Our DFT code and BoltzTraP2 26.3.1", "known_error": "In our tests on 28 metals, its plasma frequencies missed the measured ones by 13% in the median and were mostly too high, most of all in the magnets Fe and FeSn, at 1.7 and 2.6 times the measured."}, "notes": ["BoltzTraP2 interpolated the bands from 128 irreducible k-points. The sums over the Fermi surface are at 300 K, without spin–orbit coupling. The plasma frequency is Drude's, unscreened. All electrons are taken to have one mean free path λ, which isn't calculated. Correlations that make electrons heavier are left out.", "The remaining notes are on the crystal's structure and ground state.", "Ho is calculated as trivalent, with its 4f electrons held in the core, so their moment and levels are left out. Its PAW file is pslibrary's, regenerated with an added f projector that was set by agreement with VASP."], "values": {"plasma_frequency_eV": 1.91, "rms_fermi_velocity_1e5_m_per_s": 2.03, "resistivity_times_mean_free_path_1e-16_ohm_m2": 30.6, "lowest_plasma_frequency_eV": 1.23, "highest_plasma_frequency_eV": 2.82, "resistivity_times_mean_free_path_along_best_axis_1e-16_ohm_m2": 15.9, "resistivity_times_mean_free_path_along_worst_axis_1e-16_ohm_m2": 56.7}, "structure": {"cell": {"a": 8.374, "c": 6.401}, "sites": [["Ho", "4d", "1/3", "2/3", 0], ["Ho", "6g", 0.2215, 0, 0.25], ["Si", "6g", 0.5892, 0, 0.25], ["C", "2b", 0, 0, 0]], "relaxed_in": "r²SCAN", "starting_structure": "a calculated one from the Materials Project"}, "ground_state": {"method": "r²SCAN", "program": "our DFT code", "energy_above_hull_meV_per_atom": 34, "magnetic_order_without_4f_moments": "none"}, "notes_on_the_results": {"notes": ["The plasma frequency is 1.23 eV in the ab plane and 2.82 along c, with a root mean square of 1.91. On their own k-mesh, these sums have 0.73 states per eV and atom at the Fermi level.", "The resistivity times λ is 56.7 × 10⁻¹⁶ Ω m² in the ab plane and 15.9 along c, with a harmonic mean of 30.6.", "The remaining notes are on the crystal's structure and ground state.", "In r²SCAN the crystal came out without moments, but a metal with much Ho can have a lower state with weak 5d moments, as the element has. Its formation energy, and any height above the hull, would then be slightly too high."]}, "run_times": {"this_property": ["Our DFT code, r²SCAN single point with band energies, 5 runs (18 atoms, 150 k-points): from 15 s (bands at 35 k-points) to 23 s (bands at 320 k-points) on 16 vCPUs (AMD EPYC), summing to 94 s.", "BoltzTraP2, band interpolation and Boltzmann transport, 3 runs (18 atoms, 9 bands): from 3 s (35 irreducible k-points) to 4 s (128 irreducible k-points) on 4 vCPUs (AMD EPYC), summing to 10 s.", "Together these used 26 vCPU-minutes."]}}